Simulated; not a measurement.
{"formula": "Ag3(NO3)2(N3)", "space_group": "Cmc2_1", "property": "electronic permittivity and Born charges", "method": {"name": "HSE06 perturbation theory, with the ions held, on the structure from r²SCAN", "program": "dft", "known_error": "In our tests of HSE06 on 19 crystals without moments, the electronic permittivity was typically 2% from the measured one, and at worst 35% too low."}, "notes": ["The indices and the reflectance, at normal incidence, hold well below the gap and above the vibrations, and the polarisability is by Clausius and Mossotti's relation. A single permittivity is a mean over directions, and the single index and the reflectance follow from the mean electronic permittivity. The principal indices are listed lowest first, and the birefringence is their spread.", "Tensors have x along a and y in the plane of a and b, and a Born tensor is that of the atom at its site's listed position, with a row for each direction of the field. An element's sites are numbered in the structure's order.", "The structure's stability wasn't tested in HSE06.", "The remaining notes are on the crystal's structure and ground state.", "r²SCAN makes azides too stable beside N₂. So an azide can seem stable though the real one would release energy by giving off N₂.", "r²SCAN puts Cu's and Ag's filled d levels too high, so such a compound's gap is typically 0.8 to 1.5 eV too narrow, and can close."], "values": {"electronic_permittivity": 3.37, "refractive_index": 1.84, "principal_refractive_indices": [1.622, 1.783, 2.075], "birefringence": 0.453, "reflectance_below_the_gap": 0.087, "electronic_polarisability_Å3_per_formula_unit": 18.9, "electronic_permittivity_tensor": [[3.18, 0, 0], [0, 2.63, 0], [0, 0, 4.3]], "born_charges_e": [{"site": "Ag1", "mean": 1.28, "tensor": [[1.53, 0, 0], [0, 0.98, -0.02], [0, -0.29, 1.35]]}, {"site": "Ag2", "mean": 1.36, "tensor": [[1.3, -0.02, -0.02], [-0.1, 1.1, 0.05], [0.12, -0.18, 1.67]]}, {"site": "N1", "mean": -1.67, "tensor": [[-0.44, 0, 0], [0, -0.46, -0.51], [0, -0.36, -4.13]]}, {"site": "N2", "mean": 2.07, "tensor": [[-0.18, 0, 0], [0, -0.05, 1.01], [0, 1.05, 6.44]]}, {"site": "N3", "mean": -1.62, "tensor": [[-0.42, 0, 0], [0, -0.46, -0.62], [0, -0.77, -3.99]]}, {"site": "N4", "mean": 2.02, "tensor": [[2.88, -0.17, -0.1], [-0.33, 0.53, 0.73], [0.13, 0.88, 2.65]]}, {"site": "O1", "mean": -1.18, "tensor": [[-1.83, 0.24, 0.45], [0.27, -0.57, -0.39], [0.39, -0.28, -1.13]]}, {"site": "O2", "mean": -1.19, "tensor": [[-1.01, 0.03, 0.15], [0.05, -0.6, -0.43], [0.09, -0.49, -1.96]]}, {"site": "O3", "mean": -1.04, "tensor": [[-1.58, -0.07, 0.56], [-0.02, -0.47, 0.14], [0.61, 0.22, -1.07]]}]}, "structure": {"cell": {"a": 13.205, "b": 5.857, "c": 9.278}, "sites": [["Ag", "4a", 0, 0.0774, 0], ["Ag", "8b", 0.1374, 0.4087, 0.4387], ["N", "4a", 0, 0.2939, 0.5876], ["N", "4a", 0, 0.3234, 0.713], ["N", "4a", 0, 0.3585, 0.8378], ["N", "8b", 0.1979, 0.1288, 0.1697], ["O", "8b", 0.1122, 0.1676, 0.2238], ["O", "8b", 0.2016, 0.0614, 0.0399], ["O", "8b", 0.2235, 0.3416, 0.7399]], "relaxed_in": "r²SCAN", "starting_structure": "a measured one from the Crystallography Open Database"}, "ground_state": {"method": "r²SCAN", "program": "dft", "energy_above_hull_meV_per_atom": 168, "magnetic_order": "none"}, "run_times": {"this_property": ["HSE06 single point (28 atoms, 18 k-points): 58 s on 16 vCPUs (Intel Xeon).", "HSE06 DFPT permittivity and Born charges with their ground state (28 atoms, 18 k-points, further k-points of its own for the field's response): 2.2 min on 32 vCPUs (Intel Xeon).", "Together these used 85 vCPU-minutes."]}}